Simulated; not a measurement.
{"material": "P6₃/mmc Ti(0001) on P6₃/mmc Ti₂AlC(0001)", "family": "joints between two conductors", "design": {"substrate": "Ti2AlC", "film": "Ti", "fit": 1}, "method": "One abrupt interface between two stoichiometric slabs in vacuum, at 0 K, with the film strained to the substrate. Indices are on the axes of each space group's standard setting. Each crystal was relaxed beforehand in r²SCAN+rVV10 in VASP. The learned potential PET-MAD ranked its faces and endings, and with D3 chose the arrangement, and but for magnetic metals and some other magnets set the film's thinning and inner displacements and each slab's far face, which DFT holds as they are. r²SCAN+rVV10 in our DFT code (PAW, 480 eV, dipole correction) relaxed up to 6 Å on each side of the interface, and the same atoms of each slab alone, for up to three pairs of endings. The values are those of the pair with the highest work of separation less the cost of its two cuts, which is the potential's less what the bare slabs gain in DFT.", "check_against_measurements": {"summary": "The works were compared with published values for 30 pairs. The 6 pairs of solid elements, whose values rest on estimated surface energies, were 0.27 J/m² off (root mean square), but the 24 of a metal on a carbide, nitride or boride, mostly measured as liquid drops and then raised by 28% (the median by which the solid metals' calculated surface energies exceed their liquids' measured surface tensions), were 1.3 J/m² too high on average, and their differences hardly beat predicting none (1.15 against 1.26 J/m²). The work functions of 41 faces, nearly all of elements, were 0.31 eV off, and 0.11 eV too low on average. Works between other compounds, and the distance, are unchecked. About a fifth of the library was added after this comparison: most of its magnets, ordered alloys and semimetals, every crystal of over 24 atoms, and those with Pr, Nd or a noble gas.", "properties": {"work of separation": {"bar": "missed, with an error in a change of 1.18 J/m², against a bar of 0.45 and 1.44 for predicting no change", "least_change_taken_as_resolved": "1.45 J/m²"}, "contact potential": {"bar": "missed, with an error in a change of 0.41 eV, against a bar of 0.30 and 0.82 for predicting no change", "least_change_taken_as_resolved": "0.45 eV"}}}, "warnings": ["Nothing tests how far the two crystals would react in time, or whether this interface could be grown. Other faces, endings or oxygen contents can give very different values."], "substrate": {"formula": "Ti2AlC", "space_group": "P6_3/mmc", "lattice_lengths_A": [3.052, 3.052, 13.682], "face": "(0001)", "cells_in_the_ending": 1, "outer_planes_before_relaxing": "Ti, C at 1.1 Å, Ti at 2.3 Å", "on_the_relaxed_bare_face": "each element's outermost atom lies at a depth of 0.0 Å for Ti, 1.1 Å for C and 4.6 Å for Al", "bare_work_function_eV": 4.82}, "film": {"formula": "Ti", "space_group": "P6_3/mmc", "lattice_lengths_A": [2.93, 2.93, 4.638], "face": "(0001)", "cells_in_the_ending": 1, "outer_planes_before_relaxing": "Ti, Ti at 2.3 Å", "note": "The lattice lengths are the unstrained crystal's, and the bare levels the strained film's.", "bare_work_function_eV": 4.68}, "fit": "13 cells of Ti(0001) on 12 of Ti₂AlC(0001), with [2-750] along [1-100], in 96.8 Å² and 161 atoms; the film is strained by +0.1% and +0.1% in the plane and +0.0% along its normal", "values": {"work_of_separation_J_per_m2": 4.4, "shortest_distance_across_A": 2.69, "contact_potential_eV": -0.14}, "standard_errors": {}, "definitions": {"work_of_separation_J_per_m2": "The energy to part the interface into two relaxed slabs, with the film still strained.", "shortest_distance_across_A": "The shortest distance between an atom of the substrate and one of the film.", "contact_potential_eV": "The film's work function less the substrate's, on the bare faces that join."}, "search": ["the learned potential PET-MAD, with D3's dispersion, relaxed 32 placings of 2 pairs of endings, and has a work of separation of 4.80 J/m² for this one", "Ti₂AlC ends, before relaxing and in one cell of its face, in Ti, C at 1.1 Å, Ti at 2.3 Å", "Ti ends, before relaxing and in one cell of its face, in Ti, Ti at 2.3 Å"], "other_endings": ["in the same DFT with Ti₂AlC ending in Al, Ti at 2.3 Å, which ranks 0.71 J/m² behind: contact potential +0.42 eV and work of separation 3.72 J/m², with a bare work function of 4.27 eV for Ti₂AlC and Ti–Al nearest across (its joined cell's furthest atom, of Al, moved 0.55 Å)"], "bonding": "shortest distance across 2.69 Å (Ti–Ti, the film's atom first); contacts within 1.17 times their covalent radii and 0.7 Å of both atoms' shortest: Ti–Ti 27.9 per nm² at 2.69–3.29 Å", "structure": {"cell_A": [[0.0, 10.572, 0.0], [-9.156, -5.286, 0.0], [0.0, 0.0, 36.0]], "symbols": "Al Ti C Ti Al Ti C Ti Al Ti C Ti Al Ti C Ti Al Ti C Ti Al Ti C Ti Al Ti C Ti Al Ti C Ti Al Ti C Ti Al Ti C Ti Al Ti C Ti Al Ti C Ti Al Ti C Ti Al Ti C Ti Al Ti C Ti Al Ti C Ti Al Ti C Ti Al Ti C Ti Al Ti C Ti Al Ti C Ti Al Ti C Ti Al Ti C Ti Al Ti C Ti Al Ti C Ti Ti Ti Ti Ti Ti Ti Ti Ti Ti Ti Ti Ti Ti Ti Ti Ti Ti Ti Ti Ti Ti Ti Ti Ti Ti Ti Ti Ti Ti Ti Ti Ti Ti Ti Ti Ti Ti Ti Ti Ti Ti Ti Ti Ti Ti Ti Ti Ti Ti Ti Ti Ti Ti Ti Ti Ti Ti Ti Ti Ti Ti Ti Ti Ti Ti", "substrate_atoms": 96, "positions_from_the_learned_potential_A": [[-7.62, -0.88, 6.52], [-6.1, -1.76, 8.75], [-7.63, -2.64, 9.91], [-7.63, -0.88, 11.06], [-6.1, -1.76, 13.31], [-7.63, -0.89, 15.57], [-7.63, -2.66, 16.72], [-6.12, -1.75, 17.85], [-4.57, -0.88, 6.52], [-3.05, 8.81, 8.75], [-4.58, 7.93, 9.91], [-4.58, -0.88, 11.06], [-3.05, -1.76, 13.31], [-4.58, -0.88, 15.57], [-4.58, -2.64, 16.73], [-3.05, -1.73, 17.85], [-6.1, 1.76, 6.52], [-4.58, 0.88, 8.75], [-6.1, -0.0, 9.91], [-6.1, 1.76, 11.06], [-4.58, 0.88, 13.31], [-6.1, 1.76, 15.56], [-6.11, -0.0, 16.71], [-4.59, 0.89, 17.85], [-7.62, 4.4, 6.52], [-6.1, 3.52, 8.75], [-7.63, 2.64, 9.91], [-7.63, 4.4, 11.06], [-6.1, 3.52, 13.31], [-7.62, 4.4, 15.57], [-7.62, 2.64, 16.7], [-6.08, 3.5, 17.85], [-3.05, 1.76, 6.52], [-1.52, 0.88, 8.75], [-3.05, -0.0, 9.91], [-3.05, 1.76, 11.06], [-1.53, 0.88, 13.31], [-3.05, 1.76, 15.56], [-3.06, 0.0, 16.7], [-1.53, 0.87, 17.85], [-4.57, 4.4, 6.52], [-3.05, 3.52, 8.75], [-4.58, 2.64, 9.91], [-4.58, 4.4, 11.06], [-3.05, 3.52, 13.31], [-4.57, 4.41, 15.57], [-4.57, 2.64, 16.7], [-3.03, 3.52, 17.85], [-6.1, 7.05, 6.52], [-4.58, 6.17, 8.75], [-6.1, 5.29, 9.91], [-6.1, 7.05, 11.06], [-4.58, 6.17, 13.31], [-6.1, 7.04, 15.58], [-6.09, 5.28, 16.72], [-4.55, 6.17, 17.85], [-9.15, -3.53, 6.52], [-7.63, 6.17, 8.75], [-9.15, 5.29, 9.91], [-9.15, -3.52, 11.06], [-7.63, -4.41, 13.31], [-9.15, -3.53, 15.56], [-9.15, 5.27, 16.71], [-7.64, 6.13, 17.85], [-1.52, 4.4, 6.52], [-9.15, -1.76, 8.75], [-1.52, 2.64, 9.91], [-1.52, 4.4, 11.06], [0.0, 3.52, 13.31], [-1.53, 4.4, 15.56], [-1.53, 2.63, 16.7], [-0.02, 3.51, 17.85], [-3.05, 7.05, 6.52], [-1.52, 6.17, 8.75], [-3.05, 5.29, 9.91], [-3.05, 7.05, 11.06], [-1.53, 6.17, 13.31], [-3.06, 7.05, 15.57], [-3.04, 5.29, 16.71], [-1.51, 6.18, 17.85], [-9.15, 1.76, 6.52], [-7.63, 0.88, 8.75], [-9.15, -0.0, 9.91], [-9.15, 1.76, 11.06], [-7.63, 0.88, 13.31], [-9.15, 1.76, 15.56], [-0.0, 5.28, 16.7], [-7.65, 0.88, 17.86], [-1.52, 9.69, 6.52], [-9.15, 3.52, 8.75], [-1.52, 7.93, 9.91], [-1.52, 9.69, 11.06], [0.0, 8.81, 13.31], [-1.52, 9.69, 15.56], [-1.53, 7.93, 16.7], [-9.15, 3.51, 17.85], [-4.24, 3.04, 29.48], [-2.59, 3.45, 27.31], [-4.23, 3.05, 24.96], [-2.64, 3.44, 22.64], [-4.32, 2.98, 20.33], [-6.36, 1.01, 29.48], [-4.7, 1.42, 27.31], [-6.34, 1.01, 24.96], [-4.68, 1.38, 22.63], [-6.28, 1.04, 20.36], [-3.54, 0.2, 29.48], [-1.88, 0.6, 27.31], [-3.53, 0.2, 24.96], [-1.87, 0.64, 22.63], [-3.43, 0.14, 20.33], [-8.47, -1.02, 29.48], [-6.82, -0.62, 27.31], [-8.46, -1.02, 24.96], [-6.79, -0.61, 22.64], [-8.35, -0.9, 20.36], [-5.65, -1.84, 29.48], [-4.0, -1.43, 27.31], [-5.64, -1.83, 24.96], [-3.93, -1.44, 22.62], [-5.5, -1.85, 20.45], [-2.83, 7.92, 29.48], [-1.18, 8.33, 27.31], [-2.82, 7.92, 24.96], [-1.16, 8.32, 22.62], [-2.75, 7.75, 20.37], [-1.43, 2.23, 29.48], [-8.93, -2.65, 27.31], [-1.41, 2.23, 24.96], [-8.96, -2.59, 22.62], [-1.42, 2.32, 20.32], [-7.76, -3.87, 29.48], [-6.11, -3.46, 27.31], [-7.75, -3.87, 24.96], [-6.12, -3.45, 22.65], [-7.79, -3.73, 20.44], [-4.95, 5.89, 29.48], [-3.29, 6.3, 27.31], [-4.94, 5.89, 24.96], [-3.32, 6.27, 22.64], [-5.05, 5.81, 20.45], [-2.13, 5.08, 29.48], [-0.48, 5.48, 27.31], [-2.12, 5.08, 24.96], [-0.49, 5.5, 22.62], [-2.15, 5.0, 20.37], [-0.72, 9.96, 29.48], [-8.22, 5.08, 27.31], [-0.71, 9.96, 24.96], [-8.23, 5.11, 22.64], [-0.75, 9.99, 20.37], [-7.06, 3.86, 29.48], [-5.41, 4.26, 27.31], [-7.05, 3.86, 24.96], [-5.46, 4.22, 22.62], [-7.23, 3.89, 20.34], [-0.02, 7.11, 29.48], [-7.52, 2.23, 27.31], [-0.01, 7.11, 24.96], [-7.53, 2.22, 22.62], [-9.15, 1.8, 20.27]], "relaxed_positions_A": [[-7.62, -0.88, 6.52], [-6.1, -1.76, 8.75], [-7.63, -2.64, 9.91], [-7.63, -0.88, 11.06], [-6.1, -1.76, 13.31], [-7.63, -0.88, 15.58], [-7.64, -2.65, 16.72], [-6.12, -1.75, 17.86], [-4.57, -0.88, 6.52], [-3.05, 8.81, 8.75], [-4.58, 7.93, 9.91], [-4.58, -0.88, 11.06], [-3.05, -1.76, 13.31], [-4.58, -0.87, 15.58], [-4.58, -2.64, 16.72], [-3.06, -1.75, 17.87], [-6.1, 1.76, 6.52], [-4.58, 0.88, 8.75], [-6.1, -0.0, 9.91], [-6.1, 1.76, 11.06], [-4.58, 0.88, 13.31], [-6.11, 1.77, 15.58], [-6.12, 0.01, 16.73], [-4.59, 0.89, 17.89], [-7.62, 4.4, 6.52], [-6.1, 3.52, 8.75], [-7.63, 2.64, 9.91], [-7.63, 4.4, 11.06], [-6.1, 3.52, 13.31], [-7.63, 4.4, 15.57], [-7.63, 2.65, 16.71], [-6.1, 3.52, 17.87], [-3.05, 1.76, 6.52], [-1.52, 0.88, 8.75], [-3.05, -0.0, 9.91], [-3.05, 1.76, 11.06], [-1.53, 0.88, 13.31], [-3.06, 1.76, 15.58], [-3.06, 0.01, 16.73], [-1.53, 0.87, 17.89], [-4.57, 4.4, 6.52], [-3.05, 3.52, 8.75], [-4.58, 2.64, 9.91], [-4.58, 4.4, 11.06], [-3.05, 3.52, 13.31], [-4.57, 4.4, 15.57], [-4.58, 2.65, 16.73], [-3.04, 3.53, 17.89], [-6.1, 7.05, 6.52], [-4.58, 6.17, 8.75], [-6.1, 5.29, 9.91], [-6.1, 7.05, 11.06], [-4.58, 6.17, 13.31], [-6.11, 7.05, 15.57], [-6.1, 5.29, 16.72], [-4.57, 6.17, 17.85], [-9.15, -3.53, 6.52], [-7.63, 6.17, 8.75], [-9.15, 5.29, 9.91], [-9.15, -3.52, 11.06], [-7.63, -4.41, 13.31], [-9.16, -3.53, 15.57], [-9.16, 5.28, 16.73], [-7.64, 6.15, 17.86], [-1.52, 4.4, 6.52], [-9.15, -1.76, 8.75], [-1.52, 2.64, 9.91], [-1.52, 4.4, 11.06], [0.0, 3.52, 13.31], [-1.53, 4.4, 15.58], [-1.53, 2.64, 16.73], [-0.01, 3.51, 17.87], [-3.05, 7.05, 6.52], [-1.52, 6.17, 8.75], [-3.05, 5.29, 9.91], [-3.05, 7.05, 11.06], [-1.53, 6.17, 13.31], [-3.05, 7.05, 15.57], [-3.04, 5.29, 16.73], [-1.51, 6.18, 17.88], [-9.15, 1.76, 6.52], [-7.63, 0.88, 8.75], [-9.15, -0.0, 9.91], [-9.15, 1.76, 11.06], [-7.63, 0.88, 13.31], [-9.16, 1.76, 15.57], [-0.0, 5.29, 16.71], [-7.65, 0.89, 17.89], [-1.52, 9.69, 6.52], [-9.15, 3.52, 8.75], [-1.52, 7.93, 9.91], [-1.52, 9.69, 11.06], [0.0, 8.81, 13.31], [-1.53, 9.7, 15.58], [-1.53, 7.93, 16.71], [-9.16, 3.51, 17.88], [-4.24, 3.03, 29.51], [-2.59, 3.44, 27.34], [-4.23, 3.03, 24.98], [-2.62, 3.44, 22.66], [-4.29, 2.99, 20.38], [-6.36, 1.0, 29.51], [-4.7, 1.41, 27.34], [-6.35, 1.0, 24.98], [-4.69, 1.38, 22.66], [-6.32, 1.01, 20.44], [-3.54, 0.19, 29.51], [-1.89, 0.59, 27.34], [-3.53, 0.19, 24.98], [-1.88, 0.62, 22.66], [-3.45, 0.16, 20.38], [-8.47, -1.03, 29.51], [-6.82, -0.63, 27.34], [-8.46, -1.03, 24.98], [-6.81, -0.62, 22.68], [-8.4, -0.94, 20.43], [-5.65, -1.85, 29.51], [-4.0, -1.44, 27.34], [-5.64, -1.85, 24.98], [-3.95, -1.44, 22.66], [-5.57, -1.83, 20.49], [-2.84, 7.91, 29.51], [-1.18, 8.32, 27.34], [-2.82, 7.91, 24.98], [-1.17, 8.31, 22.65], [-2.78, 7.82, 20.44], [-1.43, 2.22, 29.51], [-8.93, -2.66, 27.34], [-1.42, 2.22, 24.98], [-8.96, -2.62, 22.66], [-1.43, 2.3, 20.36], [-7.77, -3.88, 29.51], [-6.11, -3.47, 27.34], [-7.76, -3.88, 24.98], [-6.12, -3.47, 22.66], [-7.79, -3.8, 20.48], [-4.95, 5.88, 29.51], [-3.3, 6.29, 27.34], [-4.94, 5.88, 24.98], [-3.3, 6.28, 22.67], [-4.99, 5.83, 20.49], [-2.13, 5.07, 29.51], [-0.48, 5.47, 27.34], [-2.12, 5.07, 24.98], [-0.48, 5.49, 22.65], [-2.14, 5.04, 20.43], [-0.72, 9.94, 29.51], [-8.23, 5.07, 27.34], [-0.71, 9.95, 24.98], [-8.23, 5.09, 22.68], [-0.72, 9.98, 20.43], [-7.06, 3.85, 29.51], [-5.41, 4.25, 27.34], [-7.05, 3.85, 24.98], [-5.43, 4.21, 22.66], [-7.15, 3.87, 20.43], [-0.02, 7.1, 29.51], [-7.52, 2.22, 27.34], [-0.01, 7.1, 24.98], [-7.54, 2.22, 22.65], [-9.16, 1.81, 20.35]], "largest_force_eV_per_A": 0.035}, "run_times": ["structure search with the learned potential PET-MAD and D3 (161 atoms): 176 s on 16 vCPUs (AMD EPYC).", "r²SCAN+rVV10 relaxation of a slab in our DFT code, 5 runs (65 to 161 atoms): 65 to 470 s each on 16 vCPUs (AMD EPYC).", "r²SCAN+rVV10 single point of a slab in our DFT code, 5 runs (65 to 161 atoms): 83 to 736 s each on 16 vCPUs (AMD EPYC, Intel Xeon)."]}